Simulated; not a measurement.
{"formula": "YAsO4", "space_group": "I4_1/a", "property": "effective masses", "method": {"name": "r²SCAN without spin–orbit coupling or phonons, as the bare bands' conductivity masses, averaged over each edge's carriers at 300 K", "program": "The DFT code and BoltzTraP2 26.3.1", "known_error": "We have no test on bands as narrow as its holes', whose masses depend strongly on the functional, and whose real carriers often hop as small polarons, while in our tests the electrons' masses of 12 semiconductors were 8% off HSE06's."}, "notes": ["A carrier's mass is the harmonic mean over directions.", "The distance to the next band is the least at one k-point, among the states within 0.1 eV of the edge.", "The remaining notes are on the crystal's structure and ground state.", "The gap in r²SCAN is typically 20 to 30% too narrow, by our tests."], "caution": "The crystal's structure or ground state is in some doubt; see the notes after the results.", "values": {"electron_mass_mₑ": 0.53, "electron_masses_by_direction_mₑ": {"in the ab plane": 0.51, "along c": 0.59}, "electron_density_of_states_mass_mₑ": 0.53, "effective_density_of_conduction_states_at_300_K_per_cm3": 9.7e+18, "conduction_bottom_at": "Γ", "distance_to_the_next_conduction_band_eV": 1.29, "hole_mass_mₑ": 3.7, "hole_masses_by_direction_mₑ": {"in the ab plane": 2.9, "along c": 8.2}, "hole_density_of_states_mass_mₑ": 7.8, "effective_density_of_valence_states_at_300_K_per_cm3": 5.5e+20, "valence_top_at": "Γ", "distance_to_the_next_valence_band_eV": 0.0}, "structure": {"origin_choice": 2, "cell": {"a": 4.996, "c": 11.217}, "sites": [["Y", "4a", 0, 0.25, 0.125], ["As", "4b", 0, 0.25, 0.625], ["O", "16f", 0.1463, 0.0006, 0.2962]], "relaxed_in": "r²SCAN", "starting_structure": "a calculated one from the Open Quantum Materials Database"}, "ground_state": {"method": "r²SCAN", "program": "dft", "energy_above_hull_meV_per_atom": 7, "magnetic_order": "none"}, "notes_on_the_results": {"notes": ["Two bands meet at the valence top, to within 5 meV.", "The remaining notes are on the crystal's structure and ground state.", "The crystal lies 7 meV per atom above another structure of this formula, one from the Materials Project in space group I4_1/amd."]}, "run_times": {"this_property": ["r²SCAN single point with band energies (12 atoms, 75 k-points, bands at 67 k-points): 7 s on 4 vCPUs (AMD EPYC).", "r²SCAN single point with band energies, 4 runs (12 atoms, 75 k-points): from 9 s (bands at 291 k-points) to 12 s (bands at 320 k-points) on 16 vCPUs (AMD EPYC), summing to 41 s.", "BoltzTraP2, band interpolation and Boltzmann transport (12 atoms, 5 bands, 586 irreducible k-points): 8 s on 4 vCPUs (Intel Xeon).", "Together these used 12 vCPU-minutes."]}}